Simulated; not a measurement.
{"formula": "CsK2Sn2Cl7", "space_group": "Imm2", "property": "band gap", "method": {"name": "HSE06, without phonons or spin–orbit coupling, but for the values that name the coupling", "program": "dft", "known_error": "In our tests on 31 oxides and halides of Zn, Cd, Ga, In, Ge, Sn or Sb, HSE06's gap was nearly always narrower than the measured one, by 0.55 eV on average."}, "notes": ["The change that spin–orbit coupling makes to the gap is from HSE06 made self-consistent with it.", "If this is a halide perovskite, its gap with the coupling is far too narrow: in our tests by 0.5 eV with germanium, and in static cubic cells by 1.1 to 2.1 with tin and 1.5 with lead.", "Coordinates of k are in the reciprocal axes of the conventional cell."], "caution": "The crystal's structure or ground state is in some doubt; see the notes after the results.", "structure": {"cell": {"a": 5.756, "b": 22.451, "c": 6.068}, "sites": [["Cs", "2a", 0, 0, 0], ["K", "4d", 0, 0.2631, 0.5752], ["Sn", "4d", 0, 0.3821, 1.0099], ["Cl", "2b", 0, 0.5, 0.9323], ["Cl", "4d", 0, 0.1167, 0.5278], ["Cl", "4d", 0, 0.2559, 1.0813], ["Cl", "4d", 0, 0.3991, 0.4189]], "relaxed_in": "r²SCAN+rVV10", "starting_structure": "a calculated one from the Alexandria database"}, "values": {"band_gap_eV": 2.84, "gap_type": "direct", "valence_top_at": "zone-boundary point k = (0.5, 0.5, 0.5)", "conduction_bottom_at": "zone-boundary point k = (0.5, 0.5, 0.5)", "least_direct_gap_eV": 2.84, "band_gap_with_spin_orbit_eV": 2.73, "least_direct_gap_with_spin_orbit_eV": 2.73}, "ground_state": {"method": "r²SCAN+rVV10", "program": "dft", "energy_above_hull_meV_per_atom": 50, "band_gap_eV": 2.41, "band_gap_with_spin_orbit_eV": 2.31, "magnetic_order": "none"}, "notes_on_the_results": {"notes": ["The remaining notes are on the crystal's structure and ground state.", "The crystal's relaxation moved far from the starting structure."]}, "run_times": {"this_property": ["HSE06 single point with band energies, 2 runs (12 atoms): 14 s (9 k-points, bands at 2 k-points) and 31 s (25 k-points, bands at 3 k-points) on 16 vCPUs (Intel Xeon).", "HSE06+SOC single point with band energies (12 atoms, 9 k-points, bands at 2 k-points): 2.2 min on 16 vCPUs (Intel Xeon).", "Together these used 47 vCPU-minutes."]}}